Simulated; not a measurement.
{"formula": "NH4GaBP2O8(OH)", "space_group": "P2_1/c", "property": "band gap", "method": {"name": "HSE06, without phonons or spin–orbit coupling, but for the values that name the coupling", "program": "dft"}, "structure": {"cell": {"a": 9.398, "b": 8.274, "c": 9.619, "beta": 103.88}, "sites": [["N", "4e", 0.1747, 0.0967, 0.0651], ["H", "4e", 0.1043, 0.1875, 0.0201], ["H", "4e", 0.1421, 0.0512, 0.153], ["H", "4e", 0.175, 0.0057, -0.0076], ["H", "4e", 0.2777, 0.1426, 0.1017], ["H", "4e", 0.3928, 0.074, 0.5], ["Ga", "4e", 0.2082, 0.6544, 0.9345], ["B", "4e", 0.3318, 0.0617, 0.6933], ["P", "4e", 0.074, 0.5599, 0.2048], ["P", "4e", 0.4174, 0.7403, 0.7247], ["O", "4e", 0.0767, 0.5137, 0.8036], ["O", "4e", 0.0804, 0.661, 0.0736], ["O", "4e", 0.1124, 0.6545, 0.3457], ["O", "4e", 0.1866, 0.083, 0.7201], ["O", "4e", 0.3083, 0.0468, 0.5356], ["O", "4e", 0.3504, 0.6289, 0.817], ["O", "4e", 0.3535, 0.7157, 0.566], ["O", "4e", 0.4076, 0.5799, 0.2682], ["O", "4e", 0.4137, 0.2091, 0.7413]], "relaxed_in": "r²SCAN", "starting_structure": "a measured one from the Crystallography Open Database"}, "values": {"band_gap_eV": 6.93, "gap_type": "direct", "valence_top_at": "Γ", "conduction_bottom_at": "Γ", "least_direct_gap_eV": 6.93, "band_gap_with_spin_orbit_eV": 6.93}, "ground_state": {"method": "r²SCAN", "program": "dft", "energy_above_hull_meV_per_atom": 0, "band_gap_eV": 5.71, "magnetic_order": "none"}, "notes_on_the_results": {"notes": ["Spin–orbit coupling doesn't change the gap in r²SCAN on this structure, and so is taken not to change HSE06's."], "on_the_method": {"known_error": "In our tests on 19 crystals other than halides to which it gave over 6 eV, HSE06 missed the measured gap, mostly an edge of absorption, by 0.65 eV on average, and was usually too narrow."}}, "run_times": {"this_property": ["HSE06 single point with band energies (76 atoms, 8 k-points, bands at 4 k-points): 28 s on 32 vCPUs (AMD EPYC).", "r²SCAN+SOC single point with band energies (76 atoms, 18 k-points, with a search for the band edges over many further k-points): 2.0 min on 16 vCPUs (Intel Xeon).", "Together these used 47 vCPU-minutes.", "Of these, the runs added for a study of the band edges with spin–orbit coupling (methods run: r²SCAN+SOC) used 33 vCPU-minutes.", "A calculation may also rest on runs that weren't added for it."]}}